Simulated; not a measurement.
{"formula": "TlGdSeS", "space_group": "R3m", "property": "orbital make-up of the electronic states", "method": {"name": "r²SCAN+rVV10, with Löwdin's projections of the states", "program": "our DFT code", "known_error": "In our tests on 61 crystals, our DFT code and VASP agreed within 0.05 eV on a centre and 1 point on a share nine times in ten, but another choice of orbitals often changes a share by 10 to 60% of itself, and typically moves a centre by 0.1 eV, or by 0.3 for an early metal's d and 0.7 for a metal's p."}, "notes": ["Our DFT code projects the states on free atoms' orbitals, made orthogonal by Löwdin's method, and our own script averages over energy, so counts and shares are approximate.", "A shell's centre is the mean energy of the middle 80% of its filled states, over all its element's atoms, and its marks are the means around their 10% and 90% points. Its count includes its share of the bonds, so a formally empty shell has one too.", "r²SCAN puts Gd's filled 4f states about 3 eV too high, and its empty ones too low.", "Energies are from the valence-band top, and states are counted down to −12 eV, or −17 for Tl 6s, Tl 6p, Gd 5d, Se 4p and S 3p. A shell may have gaps between its marks, so its centre is a mean and needn't be a level. Weight in a distant band can pull a mark far out, and the centre too.", "The shares of the highest filled and the lowest empty state are means over any states that are degenerate with them. Those within 0.3 eV can differ, since a flatter band nearby can outweigh that state.", "The rest of the states lies in shells that aren't named, such as most elements' outer s, or in no orbital, as between the atoms. Most metals' empty p shells aren't projected on, so their neighbours' counts and shares take in part of that weight.", "The d shell of Gd is wide enough to take in part of the neighbours' states, so its weight in the filled states can be too high.", "These states are calculated without spin–orbit coupling, which would split Gd 4f, Se 4p and Tl 6p.", "The remaining notes are on the crystal's structure and ground state.", "The gap in r²SCAN+rVV10 is typically 20 to 30% too narrow, by our tests.", "r²SCAN+rVV10 can choose the wrong magnetic order, or give one to a crystal that really has none."], "structure": {"cell": {"a": 4.11, "c": 22.699}, "sites": [["Tl", "3a", 0, 0, 0], ["Gd", "3a", 0, 0, 0.4964], ["Se", "3a", 0, 0, 0.2364], ["S", "3a", 0, 0, 0.7668]], "relaxed_in": "r²SCAN+rVV10", "starting_structure": "a calculated one from the Open Quantum Materials Database"}, "values": {"filled_shells": {"Tl 6s": {"electrons_per_atom": 1.9, "centre_eV": -4.68, "lower_mark_eV": -6.2, "upper_mark_eV": -1.3}, "Tl 6p": {"electrons_per_atom": 0.9, "centre_eV": null, "lower_mark_eV": null, "upper_mark_eV": -2.0}, "Gd 5d": {"electrons_per_atom": 1.8, "centre_eV": null, "lower_mark_eV": null, "upper_mark_eV": -1.6}, "Gd 4f": {"electrons_per_atom": 7.1, "centre_eV": -5.0, "lower_mark_eV": -5.0, "upper_mark_eV": -5.0}, "Se 4p": {"electrons_per_atom": 4.6, "centre_eV": -2.32, "lower_mark_eV": -4.3, "upper_mark_eV": -1.3}, "S 3p": {"electrons_per_atom": 4.7, "centre_eV": -2.69, "lower_mark_eV": -4.1, "upper_mark_eV": -1.4}}, "shares_within_0.3_eV_of_the_valence_band_top_percent": {"Se 4p": 38, "S 3p": 33, "Tl 6s": 20, "Gd 4f": 5, "Gd 5d": 2, "Tl 6p": 1, "the rest": 2}, "shares_within_0.3_eV_of_the_conduction_band_bottom_percent": {"Gd 4f": 49, "Gd 5d": 28, "Tl 6p": 12, "S 3p": 3, "Se 4p": 2, "the rest": 6}, "shares_of_the_highest_filled_state_percent": {"Se 4p": 38, "S 3p": 33, "Tl 6s": 20, "Gd 4f": 7, "the rest": 2}, "shares_of_the_lowest_empty_state_percent": {"Gd 5d": 34, "Tl 6p": 23, "Gd 4f": 22, "S 3p": 5, "Se 4p": 3, "Tl 6s": 1, "the rest": 13}}, "ground_state": {"method": "r²SCAN+rVV10", "program": "our DFT code", "energy_above_hull_meV_per_atom": 2, "magnetic_order": "antiferromagnetic"}, "notes_on_the_results": {"notes": ["Part of Tl 6p lies far down, among the s bands, which pull its lower mark down to −12.5 eV, and can pull its centre too, which comes out at −4.74 eV, so neither is given as a value.", "Part of Gd 5d lies far down, among the s bands, which pull its lower mark down to −12.1 eV, and can pull its centre too, which comes out at −3.76 eV, so neither is given as a value."]}, "run_times": {"this_property": ["Our DFT code, r²SCAN+rVV10 single point with density of states (8 atoms, 196 k-points, 1,568-point k-mesh for the density of states, spin-polarised): 1.7 min on 16 vCPUs (Intel Xeon)."]}}